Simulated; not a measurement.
{"material": "amorphous Sc₀.₇Ga₀.₃O₁.₅ on GaN", "family": "amorphous insulators on GaN and silicon carbide", "design": {"channel": "GaN", "host": "Sc", "guest": "Ga", "share": 0.3, "nitrogen": 0}, "what": "one cell of amorphous Sc₀.₇Ga₀.₃O₁.₅", "formula": "Ga13Sc31O66", "method": "Quenched from the melt with the learned potential PET-MAD, which also gave the vibrations, and relaxed with its cell in r²SCAN (our DFT code). The gap with vibrations is from one snapshot, so its difference from the gap at rest is noisy. A gap is at Γ. It passes over one filled level for every 20 anions, and up to as many empty ones that are spread over fewer than ten atoms. Our DFT code is version 0.2.0, and VASP is version 6.6.1, in our patched build r10. PET-MAD gives forces in two ways, as the gradient of its energy and by a quicker direct prediction, which needn't agree with it. This cell was quenched with the gradient, and the glasses in the method's own check against measurements with the direct forces. The optical permittivity is from r²SCAN in VASP.", "check_against_measurements": {"summary": "Barriers for holes were compared with 18 photoemission values from three groups, mostly of simple oxides on GaN. A change of insulator within one group's values was 0.63 eV off, against 1.03 eV for predicting no change, but among the metal oxides alone it was hardly better than predicting no change. Barriers for electrons failed the same check (1.6 eV off, no better than no change), and oxynitrides, the interface's own dipole and the other properties are unchecked.", "properties": {"barrier for holes": {"bar": "missed, with an error in a change of 0.63 eV, where 0.5 was allowed and predicting no change gives 1.03", "least_change_taken_as_resolved": "0.65 eV"}}, "failed": {"barrier for electrons": "an error in a change of 1.63 eV, against a bar of 0.50 and 1.60 for predicting no change"}}, "known_limit": "Against 12 measured cases on GaN and SiC, ten of this method's conduction edges were within about 0.8 eV, as often high as low. MgO's was about 3 eV too low, and that of an oxide of Al and Ti 1.5 eV too high. So a change in the barrier for electrons between insulators was no better than predicting none.", "caveats": ["By our own rule, a cell is partly crystallised if its cations' strongest Bragg peak is over half a perfect crystal's. Glassy ones have 0.15 to 0.4 of it, and some lie between.", "The hybrid's gaps of these glasses can miss those of real films by about 2 eV either way. Silica's is 9.9 eV against a measured 8.9 (Afanas'ev and Stesmans, 2000), and MgO's barriers on GaN are 2.3 eV for holes and 0.1 for electrons, against a measured 1.2 and 2.8 (Supardan and colleagues, 2019)."], "quench_ps": 14.1, "partly_crystallised": false, "density_g_cm3": 4.163, "optical_permittivity_zz": 4.024, "gap_ev": {"r2scan": 4.058, "hse06": 5.143, "dielectric_dependent_pbe0": 5.872, "dielectric_dependent_pbe0_with_vibrations": 5.711}, "cations": {"Ga": {"anions_around": 4.615, "median_bond_angstrom": 1.901}, "Sc": {"anions_around": 5.968, "median_bond_angstrom": 2.126}}, "largest_force_left_ev_angstrom": 0.018, "structure_from_learned_potential": {"lattice_angstrom": [[11.114, 0.0, 0.0], [0.0, 11.114, 0.0], [0.0, 0.0, 11.114]], "sites_fractional": [["O", 0.5159, 0.7688, 0.2831], ["Sc", 0.9106, 0.9315, 0.817], ["O", 0.0831, 0.0617, 0.4845], ["O", 0.6302, 0.3391, 0.0448], ["O", 0.1021, 0.9373, 0.9003], ["Sc", 0.0488, 0.4139, 0.9987], ["Sc", 0.5705, 0.1928, 0.1379], ["Sc", 0.0965, 0.128, 0.9322], ["Sc", 0.4264, 0.704, 0.4351], ["O", 0.079, 0.4029, 0.4908], ["Sc", 0.2871, 0.3272, 0.8407], ["O", 0.5403, 0.5363, 0.3641], ["O", 0.3039, 0.6064, 0.3421], ["O", 0.7225, 0.1501, 0.8416], ["O", 0.7182, 0.9433, 0.3947], ["O", 0.7595, 0.6757, 0.3514], ["Ga", 0.9808, 0.6662, 0.5102], ["O", 0.3751, 0.0511, 0.501], ["Sc", 0.7402, 0.7453, 0.9778], ["O", 0.2548, 0.1331, 0.3074], ["Ga", 0.6671, 0.0676, 0.4998], ["Ga", 0.5729, 0.6262, 0.2172], ["Sc", 0.7878, 0.399, 0.1157], ["O", 0.2688, 0.1428, 0.8424], ["O", 0.0654, 0.2329, 0.0901], ["O", 0.9129, 0.0479, 0.9829], ["O", 0.3605, 0.8934, 0.0314], ["Sc", 0.3805, 0.447, 0.3067], ["O", 0.5491, 0.782, 0.7802], ["O", 0.7019, 0.6082, 0.8685], ["Sc", 0.2339, 0.9411, 0.4745], ["Ga", 0.3325, 0.5435, 0.0296], ["O", 0.0905, 0.3033, 0.8518], ["O", 0.1933, 0.379, 0.28], ["O", 0.5915, 0.7432, 0.5342], ["Sc", 0.626, 0.9015, 0.2157], ["O", 0.2073, 0.9819, 0.6622], ["Ga", 0.788, 0.2545, 0.3824], ["O", 0.8275, 0.6257, 0.574], ["O", 0.2485, 0.3956, 0.0169], ["Ga", 0.0935, 0.1057, 0.6478], ["O", 0.9772, 0.1017, 0.7615], ["O", 0.9499, 0.8294, 0.4718], ["O", 0.4989, 0.1428, 0.9783], ["Sc", 0.5768, 0.503, 0.9633], ["Sc", 0.1728, 0.6969, 0.2554], ["Ga", 0.4606, 0.7915, 0.9397], ["Ga", 0.7429, 0.0565, 0.9715], ["O", 0.9076, 0.3945, 0.6964], ["O", 0.4115, 0.5955, 0.5988], ["O", 0.8795, 0.3462, 0.9762], ["Sc", 0.5731, 0.2619, 0.852], ["O", 0.4482, 0.2512, 0.7079], ["Sc", 0.3871, 0.0827, 0.6768], ["Sc", 0.7778, 0.5151, 0.7304], ["O", 0.8098, 0.4175, 0.3842], ["O", 0.4612, 0.524, 0.1371], ["O", 0.3746, 0.3351, 0.4587], ["Sc", 0.0951, 0.7097, 0.9575], ["O", 0.7268, 0.914, 0.8843], ["O", 0.9582, 0.0165, 0.2387], ["O", 0.0486, 0.557, 0.9003], ["O", 0.7086, 0.5786, 0.1209], ["Sc", 0.7006, 0.54, 0.4549], ["Ga", 0.3667, 0.0489, 0.9529], ["O", 0.2222, 0.738, 0.8164], ["O", 0.92, 0.7897, 0.9317], ["O", 0.7019, 0.3758, 0.8106], ["O", 0.0203, 0.6207, 0.3523], ["O", 0.1787, 0.2415, 0.6209], ["Sc", 0.8614, 0.2701, 0.8162], ["O", 0.7934, 0.2387, 0.2101], ["Ga", 0.2318, 0.8998, 0.804], ["Sc", 0.8792, 0.6582, 0.2193], ["O", 0.426, 0.2815, 0.2179], ["O", 0.4318, 0.6281, 0.9225], ["Sc", 0.0845, 0.4131, 0.6664], ["O", 0.231, 0.8634, 0.3038], ["O", 0.2667, 0.4542, 0.709], ["O", 0.8238, 0.1355, 0.4964], ["Sc", 0.2453, 0.2543, 0.16], ["Sc", 0.9275, 0.0002, 0.4158], ["O", 0.6822, 0.0467, 0.1187], ["O", 0.482, 0.0354, 0.2433], ["Sc", 0.3165, 0.9768, 0.1947], ["O", 0.0289, 0.7537, 0.1462], ["Sc", 0.7613, 0.7961, 0.5001], ["O", 0.2465, 0.092, 0.0675], ["O", 0.6197, 0.5064, 0.6272], ["O", 0.29, 0.7831, 0.5374], ["O", 0.5803, 0.0305, 0.6389], ["O", 0.7979, 0.8864, 0.6635], ["Sc", 0.2477, 0.6488, 0.6632], ["Ga", 0.6476, 0.9113, 0.7333], ["Sc", 0.1607, 0.2483, 0.4344], ["Ga", 0.5499, 0.6577, 0.6704], ["O", 0.0822, 0.6074, 0.6225], ["Ga", 0.9524, 0.1762, 0.1945], ["O", 0.4538, 0.3995, 0.8853], ["Sc", 0.4307, 0.1703, 0.3728], ["O", 0.5848, 0.7957, 0.0517], ["O", 0.7968, 0.8164, 0.1488], ["O", 0.219, 0.6466, 0.086], ["Sc", 0.4252, 0.4096, 0.6148], ["Sc", 0.944, 0.9015, 0.0988], ["O", 0.9893, 0.2456, 0.3417], ["O", 0.6165, 0.1987, 0.4043], ["Sc", 0.013, 0.4323, 0.3312], ["O", 0.9466, 0.4884, 0.1611], ["O", 0.3951, 0.9495, 0.813]]}, "structure_after_r2scan": {"lattice_angstrom": [[10.873, -0.174, 0.091], [-0.174, 11.412, -0.07], [0.091, -0.07, 10.792]], "sites_fractional": [["O", 0.5202, 0.7774, 0.3105], ["Sc", 0.9381, 0.9134, 0.78], ["O", 0.0806, 0.0649, 0.4868], ["O", 0.6259, 0.3392, 0.0555], ["O", 0.0889, 0.9433, 0.9247], ["Sc", 0.0533, 0.4066, 0.999], ["Sc", 0.5758, 0.1862, 0.1467], ["Sc", 0.0887, 0.1321, 0.9372], ["Sc", 0.4303, 0.7002, 0.453], ["O", 0.0685, 0.4008, 0.486], ["Sc", 0.2818, 0.3187, 0.8237], ["O", 0.5391, 0.5496, 0.3645], ["O", 0.3039, 0.6104, 0.3527], ["O", 0.7145, 0.1661, 0.8478], ["O", 0.7208, 0.9398, 0.3911], ["O", 0.7487, 0.6755, 0.3349], ["Ga", 0.9902, 0.6636, 0.5017], ["O", 0.347, 0.0537, 0.5202], ["Sc", 0.738, 0.769, 0.953], ["O", 0.2533, 0.1441, 0.3097], ["Ga", 0.6715, 0.068, 0.4939], ["Ga", 0.5805, 0.6442, 0.2135], ["Sc", 0.7894, 0.3921, 0.1304], ["O", 0.2558, 0.1361, 0.8295], ["O", 0.0724, 0.2397, 0.0944], ["O", 0.9134, 0.0742, 0.0206], ["O", 0.368, 0.9036, 0.0492], ["Sc", 0.3831, 0.4522, 0.3048], ["O", 0.5668, 0.8244, 0.8364], ["O", 0.6783, 0.6263, 0.8319], ["Sc", 0.216, 0.9224, 0.4944], ["Ga", 0.3453, 0.528, 0.0041], ["O", 0.0811, 0.2985, 0.844], ["O", 0.2004, 0.3814, 0.2752], ["O", 0.6082, 0.7713, 0.6029], ["Sc", 0.6215, 0.9066, 0.2235], ["O", 0.1221, 0.941, 0.6739], ["Ga", 0.7991, 0.2492, 0.376], ["O", 0.8274, 0.6202, 0.5569], ["O", 0.2507, 0.3831, 0.0067], ["Ga", 0.0891, 0.1079, 0.6563], ["O", 0.9662, 0.1008, 0.7752], ["O", 0.9595, 0.8195, 0.4595], ["O", 0.4771, 0.1586, 0.9822], ["Sc", 0.6, 0.5035, 0.9678], ["Sc", 0.183, 0.6944, 0.2461], ["Ga", 0.4556, 0.7922, 0.9715], ["Ga", 0.754, 0.0617, 0.9631], ["O", 0.8968, 0.3888, 0.6861], ["O", 0.4377, 0.6042, 0.6282], ["O", 0.8815, 0.3315, 0.9876], ["Sc", 0.5705, 0.2746, 0.8697], ["O", 0.4483, 0.2594, 0.7163], ["Sc", 0.4066, 0.0871, 0.6849], ["Sc", 0.7686, 0.5069, 0.7106], ["O", 0.8056, 0.4105, 0.3423], ["O", 0.4659, 0.5341, 0.1291], ["O", 0.3843, 0.3467, 0.4627], ["Sc", 0.0844, 0.6809, 0.9518], ["O", 0.7662, 0.9293, 0.8647], ["O", 0.9699, 0.0087, 0.2419], ["O", 0.0547, 0.5325, 0.8735], ["O", 0.7209, 0.5708, 0.1096], ["Sc", 0.7048, 0.5236, 0.4369], ["Ga", 0.3578, 0.0467, 0.9534], ["O", 0.2067, 0.741, 0.8249], ["O", 0.9221, 0.7703, 0.8999], ["O", 0.7016, 0.4, 0.8392], ["O", 0.0247, 0.6169, 0.3396], ["O", 0.1687, 0.2455, 0.6223], ["Sc", 0.8664, 0.2725, 0.8179], ["O", 0.7777, 0.216, 0.2026], ["Ga", 0.2099, 0.8975, 0.8103], ["Sc", 0.8802, 0.6591, 0.2006], ["O", 0.4341, 0.2842, 0.226], ["O", 0.4269, 0.6469, 0.8967], ["Sc", 0.0793, 0.4199, 0.6682], ["O", 0.2275, 0.8621, 0.3144], ["O", 0.2683, 0.4556, 0.7071], ["O", 0.8293, 0.1349, 0.4933], ["Sc", 0.2548, 0.2559, 0.1534], ["Sc", 0.9264, 0.9909, 0.42], ["O", 0.6541, 0.0286, 0.0925], ["O", 0.4801, 0.0407, 0.2601], ["Sc", 0.3071, 0.9903, 0.2134], ["O", 0.0379, 0.7513, 0.1337], ["Sc", 0.762, 0.7858, 0.4925], ["O", 0.2387, 0.0891, 0.0706], ["O", 0.6334, 0.458, 0.595], ["O", 0.2962, 0.7806, 0.5592], ["O", 0.5851, 0.0324, 0.6382], ["O", 0.8172, 0.9037, 0.6344], ["Sc", 0.2539, 0.6413, 0.6804], ["Ga", 0.6597, 0.9085, 0.7138], ["Sc", 0.1438, 0.2445, 0.4332], ["Ga", 0.5409, 0.6816, 0.7426], ["O", 0.0874, 0.6065, 0.6178], ["Ga", 0.9432, 0.1598, 0.1775], ["O", 0.4516, 0.4215, 0.8878], ["Sc", 0.426, 0.1827, 0.3867], ["O", 0.5834, 0.7642, 0.0797], ["O", 0.8063, 0.8202, 0.1264], ["O", 0.2239, 0.6233, 0.0741], ["Sc", 0.4474, 0.4183, 0.6186], ["Sc", 0.9656, 0.9034, 0.087], ["O", 0.9791, 0.2474, 0.3274], ["O", 0.6169, 0.1964, 0.4083], ["Sc", 0.0251, 0.4341, 0.3164], ["O", 0.9561, 0.4946, 0.1455], ["O", 0.3706, 0.9513, 0.8063]]}, "run_times": ["r²SCAN and HSE06 on the channel's crystal in our DFT code (4 atoms): 11 s on 16 vCPUs (Intel Xeon).", "melt and quench of the insulator on the channel with PET-MAD, 10 runs (292 atoms): 1,356 to 5,800 s each on 16 vCPUs (AMD EPYC).", "r²SCAN relaxation of the stack in our DFT code, 10 runs (382 atoms): 330 to 889 s each on 16 vCPUs (AMD EPYC, Intel Xeon).", "melt, quench and vibrations of the glass with PET-MAD, on its energy's gradient, 6 runs (110 atoms): 4,168 to 4,472 s each on 4 vCPUs (AMD EPYC).", "r²SCAN relaxation of the glass in our DFT code, 6 runs (110 atoms): 102 to 1,292 s each on 16 vCPUs (AMD EPYC, Intel Xeon).", "levels of the glass in our DFT code, once with HSE06 and twice with dielectric-dependent PBE0, 6 runs (110 atoms): 238 to 646 s each on 16 vCPUs (AMD EPYC, Intel Xeon)."]}